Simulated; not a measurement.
{"material": "Ni(111) on PbF₂(111) (fluorite structure)", "family": "metal films on oxides and halides", "design": {"metal": "Ni(111)", "substrate": "PbF2(111)"}, "interface": "Ni(111) on PbF₂(111) (fluorite structure)", "metal_structure": "fcc", "model": "A clean film on a clean face, at 0 K. It is strained to a common cell with at least six of its atoms to a layer, and never to a smaller one or a multiple of that, even where the two lattices match, so it usually meets the face at many different sites. The work of adhesion is the work to part them, or twice the metal's surface energy if that is less. The contact angle follows from it by the Young–Dupré equation.", "method": "r²SCAN+rVV10 with PAW at 450 eV, in the DFT code. The learned potential PET-MAD searched for the face's reconstruction and the film's placing, and DFT relaxed the lowest that it found, with the ceramic's lower half held and the film's outer layers rigid. There is no dipole correction. Each material's crystal and surface energy, and an insulator's band edges, were calculated once beforehand, and aren't among this design's timed runs.", "check_against_measurements": {"summary": "The work of adhesion was compared with published wetting, mostly read at second hand (Harding 1970, Ogino 1973, Li 1992, Gladkikh 2015, and others). Nearly all is of liquid drops, whose works were divided by 0.78, the median ratio of the liquids' measured tensions to the calculated surface energies. On 46 pairs, changes were 0.73 J/m² off, against 0.84 for predicting none, but changes of substrate alone were no better than predicting none, and Fe, Co and Ni on silica came out about 1 J/m² too low. So the least change is supported only for a change of metal. A single contact angle, fitted to all pairs, does better, at 0.60. Pairs that reacted in the laboratory were left out, though some are allowed here, such as Ti on MgO. The angle was not scored, and the height and the barrier are unchecked. Three pairs that were found later, on Y₂O₃ and BaTiO₃, were missed by 0.4 to 0.6 J/m², and leave those figures nearly as they are. Only 16 of the listed crystals were compared, so the rest are unchecked, as are films of Sb, Bi and compounds.", "properties": {"work of adhesion": {"bar": "missed, with an error in a change of 0.73 J/m² where at most 0.45 was allowed, and 73% of signs right where 80% were needed", "least_change_taken_as_resolved": "0.8 J/m²"}}, "failed": {"a work of adhesion's change between two substrates": "an error in a change of 0.68 J/m², against a bar of 0.45 and 0.60 for predicting no change"}}, "known_limit": "The work to part is the strained film's, while the metal's surface energy is the unstrained one. The contact angle, the cap on the work of adhesion and any interface energy therefore mix the two, and may be biased where the strain changes the film's area by over 5%, as it does in this cell. The size of that bias wasn't calculated.", "warnings": ["The pair was screened for reactions by a potential with no spin, which can miss this metal's.", "There is no spin–orbit coupling, which weakens the bonds of metallic bismuth, and lowers the conduction edge of a compound of lead or bismuth."], "work_of_adhesion_J_per_m2": 0.84, "work_to_part_J_per_m2": 0.84, "work_to_part_before_sides_relax_J_per_m2": 0.96, "work_to_part_by_PET_MAD_J_per_m2": 0.6, "given_back_as_sides_relax_J_per_m2": {"film": 0.05, "ceramic": 0.07}, "contact_angle_degrees": 131, "metal_surface_energy_J_per_m2": 2.47, "ceramic_surface_energy_mean_of_both_faces_J_per_m2": 0.38, "first_layer_above_highest_ceramic_atom_angstrom": 2.04, "first_layer_to_nearest_ceramic_atom": {"Ni–F": {"least_angstrom": 2.04, "mean_angstrom": 2.59, "film_atoms": 19, "film_atoms_near_the_least": 7, "near_means_within_angstrom": 0.35}, "Ni–Pb": {"least_angstrom": 2.88, "mean_angstrom": 3.23, "film_atoms": 19, "film_atoms_near_the_least": 9, "near_means_within_angstrom": 0.35}}, "in_the_top_angstrom_of_a_cell_of_the_bare_face": "1 F and 1 Pb", "area_angstrom2": 105.2, "film_principal_strains": [0.0315, 0.0315], "angle_as_laid_between_film_shortest_in_plane_bond_and_face_shortest_repeat_degrees": 17.5, "k_mesh": [3, 3, 1], "electron_barrier_with_HSE06_edges_eV": 2.31, "ceramic_HSE06_gap_on_its_mesh_eV": 5.75, "barrier_range_over_the_middle_atoms_eV": 0.17, "barrier_definition": "The bulk's HSE06 conduction edge, lined up on the electrostatic potential at the slab's middle atoms, less the slab's r²SCAN+rVV10 Fermi level. The range is the span of those atoms' line-ups. That span is between single sites of a thin, relaxed slab, and isn't the mean's error. In 173 test designs the innermost atoms alone moved the mean by at most about 0.25 eV.", "bulk_HSE06_and_r2SCAN_edges_seconds_on_16_CPUs": 18, "crystals": ["PbF₂ is indexed in Fm-3m, with a = 5.891 Å, as DFT relaxed it. It started from the Crystallography Open Database's entry 9014557, which PET-MAD relaxed first."], "structure_relaxed_by_PET_MAD": {"cell_angstrom": [[-10.413, 3.607, 0.0], [-8.331, -7.215, 0.0], [0.0, 0.0, 27.15]], "elements": ["F", "F", "F", "F", "F", "F", "F", "Pb", "Pb", "Pb", "Pb", "Pb", "Pb", "Pb", "F", "F", "F", "F", "F", "F", "F", "F", "F", "F", "F", "F", "F", "F", "Pb", "Pb", "Pb", "Pb", "Pb", "Pb", "Pb", "F", "F", "F", "F", "F", "F", "F", "F", "F", "F", "F", "F", "F", "F", "Pb", "Pb", "Pb", "Pb", "Pb", "Pb", "Pb", "F", "F", "F", "F", "F", "F", "F", "Ni", "Ni", "Ni", "Ni", "Ni", "Ni", "Ni", "Ni", "Ni", "Ni", "Ni", "Ni", "Ni", "Ni", "Ni", "Ni", "Ni", "Ni", "Ni", "Ni", "Ni", "Ni", "Ni", "Ni", "Ni", "Ni", "Ni", "Ni", "Ni", "Ni", "Ni", "Ni", "Ni", "Ni", "Ni", "Ni", "Ni", "Ni", "Ni", "Ni", "Ni", "Ni", "Ni", "Ni", "Ni", "Ni", "Ni", "Ni", "Ni", "Ni", "Ni", "Ni", "Ni", "Ni", "Ni", "Ni", "Ni", "Ni", "Ni", "Ni", "Ni", "Ni", "Ni", "Ni", "Ni", "Ni", "Ni", "Ni", "Ni", "Ni", "Ni", "Ni", "Ni", "Ni", "Ni", "Ni"], "positions_angstrom": [[-10.415, -1.204, 5.5], [-8.332, 2.404, 5.5], [-6.25, -1.204, 5.5], [-12.498, -4.811, 5.5], [-2.084, -1.204, 5.5], [-8.332, -4.811, 5.5], [-14.58, -1.204, 5.5], [-12.5, -2.408, 6.155], [-10.418, 1.2, 6.155], [-8.335, -2.408, 6.155], [-6.252, 1.2, 6.155], [-4.17, -2.408, 6.155], [-10.418, -6.015, 6.155], [-16.666, -2.408, 6.155], [-14.58, -3.608, 7.05], [-12.497, -0.001, 7.05], [-10.415, -3.608, 7.05], [-8.332, -0.001, 7.05], [-6.249, -3.608, 7.05], [-4.167, -0.001, 7.05], [-10.415, 3.606, 7.05], [-12.498, -2.406, 8.611], [-10.415, 1.201, 8.611], [-8.333, -2.406, 8.611], [-6.25, 1.201, 8.611], [-4.167, -2.406, 8.611], [-10.416, -6.014, 8.611], [-16.664, -2.406, 8.611], [-14.579, -3.607, 9.525], [-12.496, -0.0, 9.525], [-10.413, -3.607, 9.525], [-8.331, -0.0, 9.525], [-6.248, -3.607, 9.525], [-4.165, -0.0, 9.525], [0.0, 0.0, 9.525], [-10.395, -1.244, 10.41], [-8.328, 2.41, 10.406], [-6.256, -1.198, 10.392], [-12.533, -4.805, 10.411], [-2.084, -1.208, 10.4], [-8.328, -4.799, 10.418], [-14.547, -1.184, 10.403], [-14.628, -3.501, 12.178], [-12.386, -0.019, 12.168], [-10.501, -3.711, 12.186], [-8.314, -0.016, 12.127], [-6.156, -3.542, 12.12], [-4.196, -0.013, 12.12], [-10.426, 3.602, 12.106], [-10.347, -1.271, 13.003], [-8.352, 2.497, 12.969], [-6.252, -1.211, 12.97], [-12.589, -4.835, 13.002], [-2.011, -1.25, 12.957], [-8.438, -4.879, 13.004], [-14.557, -1.124, 12.998], [-12.487, -2.419, 13.716], [-10.205, 1.075, 13.797], [-8.242, -2.574, 13.678], [-6.464, 1.236, 13.776], [-4.044, -2.247, 13.787], [-10.636, -6.15, 13.763], [-16.663, -2.15, 13.773], [-26.967, -6.907, 15.689], [-29.35, -7.696, 15.834], [-31.735, -8.491, 15.841], [-21.538, -2.95, 15.699], [-23.984, -3.754, 15.828], [-26.4, -4.497, 15.822], [-28.831, -5.233, 15.837], [-31.226, -6.023, 15.688], [-33.614, -6.802, 15.834], [-36.057, -7.573, 15.82], [-25.794, -2.051, 15.699], [-28.31, -2.775, 15.704], [-30.712, -3.569, 15.835], [-33.112, -4.348, 15.841], [-25.09, -8.724, 15.696], [-27.469, -9.417, 15.822], [-30.156, -1.058, 15.816], [-22.173, -5.496, 15.704], [-24.558, -6.215, 15.823], [-25.544, -7.327, 17.665], [-27.923, -8.029, 17.725], [-30.334, -8.82, 17.728], [-20.155, -3.294, 17.72], [-22.532, -4.053, 17.67], [-24.982, -4.823, 17.736], [-27.392, -5.583, 17.728], [-29.823, -6.331, 17.719], [-32.2, -7.09, 17.72], [-34.616, -7.893, 17.706], [-24.433, -2.357, 17.731], [-26.871, -3.087, 17.668], [-29.256, -3.852, 17.728], [-31.668, -4.653, 17.72], [-34.102, -5.403, 17.727], [-26.07, -9.768, 17.723], [-28.72, -1.408, 17.722], [-31.152, -2.158, 17.704], [-23.122, -6.53, 17.731], [-24.104, -7.609, 19.648], [-26.515, -8.368, 19.648], [-28.926, -9.128, 19.648], [-18.732, -3.622, 19.648], [-21.144, -4.381, 19.648], [-23.555, -5.141, 19.648], [-25.967, -5.9, 19.648], [-28.378, -6.66, 19.648], [-30.79, -7.419, 19.648], [-33.202, -8.179, 19.648], [-23.007, -2.673, 19.648], [-25.419, -3.432, 19.648], [-27.83, -4.192, 19.648], [-30.242, -4.951, 19.648], [-32.653, -5.71, 19.648], [-35.065, -6.47, 19.648], [-27.282, -1.723, 19.648], [-29.694, -2.483, 19.648], [-32.105, -3.242, 19.648], [-26.953, -6.976, 21.65], [-29.365, -7.736, 21.65], [-31.776, -8.495, 21.65], [-21.582, -2.989, 21.65], [-23.994, -3.748, 21.65], [-26.405, -4.508, 21.65], [-28.817, -5.267, 21.65], [-31.228, -6.027, 21.65], [-33.64, -6.786, 21.65], [-36.051, -7.546, 21.65], [-25.857, -2.04, 21.65], [-28.269, -2.799, 21.65], [-30.68, -3.559, 21.65], [-33.092, -4.318, 21.65], [-25.09, -8.685, 21.65], [-27.502, -9.444, 21.65], [-30.132, -1.09, 21.65], [-22.13, -5.457, 21.65], [-24.542, -6.217, 21.65]]}, "structure_relaxed_by_DFT": {"cell_angstrom": [[-10.413, 3.607, 0.0], [-8.331, -7.215, 0.0], [0.0, 0.0, 27.15]], "elements": ["F", "F", "F", "F", "F", "F", "F", "Pb", "Pb", "Pb", "Pb", "Pb", "Pb", "Pb", "F", "F", "F", "F", "F", "F", "F", "F", "F", "F", "F", "F", "F", "F", "Pb", "Pb", "Pb", "Pb", "Pb", "Pb", "Pb", "F", "F", "F", "F", "F", "F", "F", "F", "F", "F", "F", "F", "F", "F", "Pb", "Pb", "Pb", "Pb", "Pb", "Pb", "Pb", "F", "F", "F", "F", "F", "F", "F", "Ni", "Ni", "Ni", "Ni", "Ni", "Ni", "Ni", "Ni", "Ni", "Ni", "Ni", "Ni", "Ni", "Ni", "Ni", "Ni", "Ni", "Ni", "Ni", "Ni", "Ni", "Ni", "Ni", "Ni", "Ni", "Ni", "Ni", "Ni", "Ni", "Ni", "Ni", "Ni", "Ni", "Ni", "Ni", "Ni", "Ni", "Ni", "Ni", "Ni", "Ni", "Ni", "Ni", "Ni", "Ni", "Ni", "Ni", "Ni", "Ni", "Ni", "Ni", "Ni", "Ni", "Ni", "Ni", "Ni", "Ni", "Ni", "Ni", "Ni", "Ni", "Ni", "Ni", "Ni", "Ni", "Ni", "Ni", "Ni", "Ni", "Ni", "Ni", "Ni", "Ni", "Ni", "Ni", "Ni"], "positions_angstrom": [[-10.415, -1.204, 5.5], [-8.332, 2.404, 5.5], [-6.25, -1.204, 5.5], [-12.498, -4.811, 5.5], [-2.084, -1.204, 5.5], [-8.332, -4.811, 5.5], [-14.58, -1.204, 5.5], [-12.5, -2.408, 6.155], [-10.418, 1.2, 6.155], [-8.335, -2.408, 6.155], [-6.252, 1.2, 6.155], [-4.17, -2.408, 6.155], [-10.418, -6.015, 6.155], [-16.666, -2.408, 6.155], [-14.58, -3.608, 7.05], [-12.497, -0.001, 7.05], [-10.415, -3.608, 7.05], [-8.332, -0.001, 7.05], [-6.249, -3.608, 7.05], [-4.167, -0.001, 7.05], [-10.415, 3.606, 7.05], [-12.498, -2.406, 8.611], [-10.415, 1.201, 8.611], [-8.333, -2.406, 8.611], [-6.25, 1.201, 8.611], [-4.167, -2.406, 8.611], [-10.416, -6.014, 8.611], [-16.664, -2.406, 8.611], [-14.579, -3.607, 9.525], [-12.496, 0.0, 9.525], [-10.413, -3.607, 9.525], [-8.331, 0.0, 9.525], [-6.248, -3.607, 9.525], [-4.165, 0.0, 9.525], [0.0, 0.0, 9.525], [-10.402, -1.235, 10.388], [-8.328, 2.403, 10.381], [-6.247, -1.2, 10.383], [-12.528, -4.804, 10.389], [-2.085, -1.205, 10.379], [-8.328, -4.801, 10.383], [-14.558, -1.18, 10.388], [-14.621, -3.504, 12.131], [-12.378, 0.003, 12.126], [-10.475, -3.705, 12.131], [-8.295, -0.049, 12.079], [-6.212, -3.549, 12.08], [-4.196, -0.003, 12.082], [-10.412, 3.616, 12.058], [-10.352, -1.264, 12.968], [-8.341, 2.51, 12.944], [-6.243, -1.199, 12.911], [-12.576, -4.82, 12.972], [-1.993, -1.231, 12.935], [-8.399, -4.858, 12.937], [-14.538, -1.12, 12.969], [-12.488, -2.406, 13.616], [-10.21, 1.082, 13.693], [-8.245, -2.565, 13.669], [-6.438, 1.23, 13.691], [-4.041, -2.251, 13.702], [-10.606, -6.109, 13.718], [-16.644, -2.165, 13.684], [-26.965, -6.914, 15.678], [-29.352, -7.701, 15.805], [-31.742, -8.478, 15.818], [-21.549, -2.947, 15.686], [-23.985, -3.748, 15.809], [-26.4, -4.489, 15.805], [-28.838, -5.231, 15.816], [-31.227, -6.017, 15.659], [-33.625, -6.798, 15.805], [-36.055, -7.561, 15.803], [-25.804, -2.045, 15.679], [-28.31, -2.778, 15.676], [-30.705, -3.552, 15.805], [-33.103, -4.343, 15.818], [-25.079, -8.719, 15.673], [-27.473, -9.43, 15.799], [-30.146, -1.064, 15.802], [-22.167, -5.485, 15.683], [-24.552, -6.21, 15.806], [-25.532, -7.306, 17.666], [-27.923, -8.04, 17.699], [-30.343, -8.809, 17.723], [-20.158, -3.296, 17.72], [-22.546, -4.049, 17.671], [-24.979, -4.816, 17.728], [-27.393, -5.577, 17.728], [-29.812, -6.329, 17.71], [-32.202, -7.087, 17.712], [-34.624, -7.875, 17.699], [-24.432, -2.344, 17.729], [-26.859, -3.092, 17.668], [-29.252, -3.856, 17.72], [-31.665, -4.638, 17.711], [-34.087, -5.39, 17.72], [-26.071, -9.751, 17.718], [-28.706, -1.402, 17.72], [-31.135, -2.147, 17.699], [-23.112, -6.525, 17.729], [-24.101, -7.6, 19.667], [-26.513, -8.36, 19.667], [-28.924, -9.119, 19.667], [-18.73, -3.613, 19.667], [-21.142, -4.372, 19.667], [-23.553, -5.132, 19.667], [-25.965, -5.891, 19.667], [-28.376, -6.651, 19.667], [-30.788, -7.41, 19.667], [-33.199, -8.17, 19.667], [-23.005, -2.664, 19.667], [-25.417, -3.423, 19.667], [-27.828, -4.183, 19.667], [-30.24, -4.942, 19.667], [-32.651, -5.702, 19.667], [-35.063, -6.461, 19.667], [-27.28, -1.714, 19.667], [-29.692, -2.474, 19.667], [-32.103, -3.233, 19.667], [-26.951, -6.967, 21.668], [-29.363, -7.727, 21.668], [-31.774, -8.486, 21.668], [-21.58, -2.98, 21.668], [-23.992, -3.74, 21.668], [-26.403, -4.499, 21.668], [-28.815, -5.258, 21.668], [-31.226, -6.018, 21.668], [-33.638, -6.777, 21.668], [-36.049, -7.537, 21.668], [-25.855, -2.031, 21.668], [-28.267, -2.79, 21.668], [-30.678, -3.55, 21.668], [-33.09, -4.309, 21.668], [-25.088, -8.676, 21.668], [-27.499, -9.435, 21.668], [-30.13, -1.082, 21.668], [-22.128, -5.448, 21.668], [-24.54, -6.208, 21.668]]}, "notes_on_the_results": {"warnings": ["The ceramic itself would cleave for less than the work of adhesion, at 0.75 J/m²."]}, "run_times": ["search of a film's placings with PET-MAD (139 atoms): 281 s on 16 vCPUs (AMD EPYC).", "r²SCAN+rVV10 relaxation of a slab (139 atoms): 839 s on 60 vCPUs (AMD EPYC).", "r²SCAN+rVV10 relaxation of a slab, 4 runs (63 to 76 atoms): 28 to 560 s each on 16 vCPUs (AMD EPYC).", "r²SCAN+rVV10 levels of a slab (139 atoms): 255 s on 60 vCPUs (AMD EPYC)."]}